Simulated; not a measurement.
{"material": "HfO2 with Si on 12.5% of the cation sites, with the dopants in quasi-random arrangement 2, stress-free", "wanted": "its permittivity, stiffness and piezoelectric constants", "series": ["HfO2 with 4 Si on cation sites, in a cell of 32 formula units, stress-free: the dopants' arrangement changes", "HfO2 with n Si on cation sites, in a cell of 32 formula units, with the dopants in quasi-random arrangement 2, stress-free: the number n changes", "HfO2 with 4 X on cation sites, in a cell of 32 formula units, with the dopants in quasi-random arrangement 2, stress-free: the element X changes"], "method": "Plane-wave PAW DFT in our DFT code, at 0 K, in a neutral periodic cell of 32 formula units, Hf28Si4O64, with a smooth cutoff centred at 570 eV (510 in HSE06). Structures were searched with the learned potential PET-MAD, and relaxed on the forces of r²SCAN+rVV10. The cations are in one fixed quasi-random arrangement. The search for the tetragonal phase leans against forms in which Hf and Zr lose their eighth bond, so such a form can lie lower. The cell's edges are relaxed and its angles held, but for the monoclinic one. Values in r²SCAN, PBEsol, LDA and HSE06 are each relaxed again in that functional, on its own lattice. Gaps are between the last filled and the first empty level on four k-points that include Γ, after a search for lower electronic states. Optical permittivities and Born charges are by perturbation theory, on k-points that our DFT code refines. The ions' harmonic response, the stiffness and the Berry phases are by finite differences on the k-point (¼, ¼, ¼), and in HSE06 on those four points.", "definitions": "Permittivities are relative and at fixed strain, stiffnesses are at fixed field, and piezoelectric constants are the proper ones. All are those of one domain, with no part from moving walls, hopping defects or a change of phase. Axes 1, 2 and 3 are x, y and z, which lie along or near each cell's a, b and c. In the polar phase a is the long axis, and c points along the polarisation as counted from the fluorite structure. The tetragonal phase has a cell like the fluorite's, and its fourfold axis is that of its largest shift, which is usually a. d33f is along c, with the plane across it clamped. A mean is a third of the trace. The effective polar frequency is that at which one vibration with all the Born charges' strength would give the ions' part of the permittivity. The shifts are means along axis 3, for a field or a strain along it, and linearity is tested only there. Coordinations are Hoppe's effective ones.", "known_errors": ["Mean errors of r²SCAN+rVV10 against measurements at room temperature, with marks that were set beforehand: monoclinic and polar fluorites' static permittivity, 17% on 4 values (mark 25%); bulk yttria-stabilised zirconia's static permittivity, 21% on 4 values (mark 20%) and 44% on 1 change with doping, which misses; doped tetragonal and cubic films' static permittivity, 41% on 6 values (mark 25%), which misses; yttria-stabilised zirconia's optical permittivity, 9% on 1 value (mark 10%).", "For HfO2 and its alloys alone, the sizes were off by these amounts: static permittivity −31 to +145% (8 values).", "For ZrO2 and its alloys alone, the sizes were off by these amounts: static permittivity −11 to +27% (6 values); optical permittivity +9% (1 value).", "Laboratories differ by up to about half on these permittivities. Stiffnesses, piezoelectric constants, strained films and uncompensated vacancies weren't checked against measurements.", "Against denser k-meshes, in one or two doped cells, the semilocal permittivities, stiffnesses and e33 moved by 0.2% at most, and the shears' e by under 2%, but the one k-point splits tetragonal HfO2's two equal principal values by up to 6%.", "In 16 polar cells VASP, along our DFT code's patterns of shifts, differed on average by 2.9% in the ions' part of ε33, 3.7% in e33 and 0.6% in C33.", "In 3 doped hafnias, the standard deviation between two or three quasi-random arrangements was 0 to 2% in the monoclinic phase's mean static permittivity, 1 to 5% in the polar one's, 18 to 39% in the tetragonal one's and 7 to 43% in e33.", "In 5 doped zirconias, the standard deviation between two or three quasi-random arrangements was 0 to 1% in the monoclinic phase's mean static permittivity, 1 to 10% in the polar one's, 2 to 7% in the tetragonal one's and 3 to 32% in e33."], "doubts": ["Some of these results are doubtful; see the notes after them."], "phases": {"polar orthorhombic (Pca2₁)": {"not_found": "It distorted past our own limits for counting it as that phase, or changed its variant. It ended 0.34 Å rms from the pure polar phase, with 6 atoms over 0.7 Å from its sites, and 42% of the way to the Pbcn phase."}, "tetragonal (P4₂/nmc)": {"mean_static_permittivity": {"r²SCAN+rVV10": 36.4, "r²SCAN": 33.8, "PBEsol": 38.2, "LDA": 43.2, "HSE06": 34.4}, "static_permittivity's_principal_values": {"r²SCAN+rVV10": [17.9, 34.9, 56.5], "r²SCAN": [18.1, 33.4, 49.9], "PBEsol": [19.1, 36.6, 58.9], "LDA": [19.1, 37.4, 73.2], "HSE06": [18.1, 31.5, 53.5]}, "mean_optical_permittivity": {"r²SCAN+rVV10": 4.54, "r²SCAN": 4.51, "PBEsol": 4.93, "LDA": 4.96, "HSE06": 4.26}, "Hill_bulk_and_shear_moduli_GPa": {"r²SCAN+rVV10": [196, 57]}, "gap_eV": {"r²SCAN+rVV10": 4.89, "r²SCAN": 4.9, "PBEsol": 4.33, "LDA": 4.29, "HSE06": 6.08}, "lattice_constants_A": {"r²SCAN+rVV10": [5.19, 5.034, 5.005], "r²SCAN": [5.214, 5.047, 5.017], "PBEsol": [5.186, 5.035, 5.006], "LDA": [5.121, 4.994, 4.964], "HSE06": [5.21, 5.049, 5.018]}, "share_of_Hf_and_Zr_with_eight_bonds_of_those_that_vacancies_allow": {"r²SCAN+rVV10": 0.57, "r²SCAN": 0.5, "PBEsol": 0.54, "LDA": 0.68, "HSE06": 0.5}, "what_explains_them_in_r²SCAN+rVV10": {"volume_per_cation_site_A3": 32.69, "density_g_per_cm3": 9.737, "by_element": {"Si": {"coordination": 4.2, "bond_A": 1.685, "bader_charge_e": 3.31, "mean_born_charge_e": 3.83, "shift_against_O_pm_per_MV_per_cm": 1.37}, "Hf": {"coordination": 6.4, "bond_A": 2.118, "bader_charge_e": 2.74, "mean_born_charge_e": 5.18, "shift_against_O_pm_per_MV_per_cm": 3.1}, "O": {"coordination": 2.7, "bond_A": 2.01, "bader_charge_e": -1.4, "mean_born_charge_e": -2.51}}, "largest_shear_stress_that_the_held_shape_leaves_GPa": 0.6, "anions'_mean_tetragonal_shift_along_a_b_c_A": [0.33, 0.1, 0.05], "effective_polar_frequency_per_cm": 222, "ions'_part_of_the_permittivity_33": {"linear": 42.0, "between fields of ±1 MV/cm": 67.3}}}, "monoclinic (P2₁/c)": {"mean_static_permittivity": {"r²SCAN+rVV10": 18.1, "r²SCAN": 17.8, "PBEsol": 18.8, "LDA": 17.4, "HSE06": 17.2}, "static_permittivity's_principal_values": {"r²SCAN+rVV10": [15.8, 18.3, 20.2], "r²SCAN": [15.2, 18.0, 20.1], "PBEsol": [16.6, 18.8, 21.0], "LDA": [15.0, 17.5, 19.7], "HSE06": [14.8, 17.4, 19.3]}, "mean_optical_permittivity": {"r²SCAN+rVV10": 4.41, "r²SCAN": 4.38, "PBEsol": 4.78, "LDA": 4.81, "HSE06": 4.12}, "Hill_bulk_and_shear_moduli_GPa": {"r²SCAN+rVV10": [182, 88]}, "gap_eV": {"r²SCAN+rVV10": 4.68, "r²SCAN": 4.67, "PBEsol": 4.03, "LDA": 3.96, "HSE06": 5.82}, "lattice_constants_A": {"r²SCAN+rVV10": [5.309, 5.048, 5.075], "r²SCAN": [5.326, 5.063, 5.093], "PBEsol": [5.293, 5.05, 5.086], "LDA": [5.242, 5.007, 5.044], "HSE06": [5.324, 5.07, 5.097]}, "what_explains_them_in_r²SCAN+rVV10": {"angles_deg": [90.0, 90.0, 97.4], "volume_per_cation_site_A3": 33.72, "density_g_per_cm3": 9.44, "by_element": {"Si": {"coordination": 4.7, "bond_A": 1.736, "bader_charge_e": 3.3, "mean_born_charge_e": 4.04, "shift_against_O_pm_per_MV_per_cm": 0.43}, "Hf": {"coordination": 6.4, "bond_A": 2.11, "bader_charge_e": 2.72, "mean_born_charge_e": 5.09, "shift_against_O_pm_per_MV_per_cm": 0.56}, "O": {"coordination": 2.9, "bond_A": 2.025, "bader_charge_e": -1.4, "mean_born_charge_e": -2.48}}, "largest_shear_stress_that_the_held_shape_leaves_GPa": 1.0, "effective_polar_frequency_per_cm": 335, "ions'_part_of_the_permittivity_33": {"linear": 13.6, "between fields of ±1 MV/cm": 13.7}}}}, "changes": {"from": "HfO2 with Si on 12.5% of the cation sites, stress-free", "the tetragonal phase's mean static permittivity": {"methods_agree_on_the_sign": "yes", "note": "In at least one method the other case's tetragonal cell is far from its pure phase and is stable only as it's held."}, "the monoclinic phase's mean static permittivity": {"methods_agree_on_the_sign": "yes", "note": "In at least one method the other case's monoclinic cell is far from its pure phase."}}, "r²SCAN+rVV10_structure_of_the_tetragonal_phase": {"cell_A": [[10.38, 0.0, 0.0], [0.0, 10.068, 0.0], [0.0, 0.0, 10.01]], "fractional_positions": {"Si": "0.0787 0.9786 0.9574; 0.9844 0.2384 0.2490; 0.2618 0.0114 0.7340; 0.2483 0.4927 0.2557", "Hf": "0.9998 0.0029 0.4985; 0.9918 0.2630 0.7651; 0.0068 0.4849 0.0242; 0.0011 0.4957 0.4903; 0.0014 0.7667 0.2357; 0.0036 0.7529 0.7511; 0.2529 0.0046 0.2457; 0.2456 0.2380 0.0042; 0.2638 0.2636 0.5084; 0.2314 0.4957 0.7582; 0.2708 0.7359 0.9962; 0.2311 0.7455 0.4870; 0.5077 0.9897 0.0091; 0.5016 0.9897 0.5149; 0.4916 0.2449 0.2608; 0.5031 0.2523 0.7548; 0.5118 0.5012 0.9890; 0.5023 0.5021 0.5121; 0.4892 0.7424 0.2572; 0.4970 0.7462 0.7413; 0.7424 0.9953 0.2651; 0.7692 0.0131 0.7676; 0.7311 0.2452 0.0207; 0.7504 0.2459 0.5129; 0.7431 0.4907 0.2507; 0.7586 0.5145 0.7531; 0.7538 0.7532 0.0169; 0.7656 0.7529 0.5108", "O": "0.1508 0.0661 0.0862; 0.0747 0.1419 0.3483; 0.1766 0.0948 0.6201; 0.0891 0.1333 0.8815; 0.0729 0.3139 0.1315; 0.1723 0.4138 0.3794; 0.1080 0.3565 0.6219; 0.1464 0.3769 0.8931; 0.1616 0.5779 0.1425; 0.0777 0.6523 0.3876; 0.1465 0.6113 0.6246; 0.1110 0.6364 0.8867; 0.1004 0.8386 0.0680; 0.1400 0.8872 0.3507; 0.0963 0.8523 0.5980; 0.1850 0.9075 0.8451; 0.3907 0.1308 0.1119; 0.3331 0.1354 0.3630; 0.4184 0.1540 0.5997; 0.3366 0.1112 0.8412; 0.3227 0.3774 0.1651; 0.4164 0.3596 0.4063; 0.3577 0.3922 0.6462; 0.3988 0.3505 0.9064; 0.4106 0.6347 0.0992; 0.3260 0.6128 0.3391; 0.3965 0.6560 0.5902; 0.3610 0.6078 0.8531; 0.3500 0.8713 0.1367; 0.3885 0.8659 0.3931; 0.3523 0.9041 0.6519; 0.4227 0.8439 0.9005; 0.6358 0.1105 0.1362; 0.5852 0.1059 0.3779; 0.6567 0.1270 0.6439; 0.5887 0.1340 0.8920; 0.5847 0.3660 0.1252; 0.6627 0.3457 0.3637; 0.6078 0.3762 0.6269; 0.6548 0.3840 0.8766; 0.6547 0.6119 0.1149; 0.5812 0.5933 0.3538; 0.6460 0.6258 0.6157; 0.6077 0.6321 0.8656; 0.5991 0.8627 0.1380; 0.6416 0.8539 0.3869; 0.6087 0.8784 0.6430; 0.6764 0.9010 0.9030; 0.8723 0.1532 0.1710; 0.8295 0.0896 0.4175; 0.9180 0.1279 0.6379; 0.8376 0.1731 0.8716; 0.8365 0.3987 0.0943; 0.9202 0.3529 0.3499; 0.8556 0.3826 0.6124; 0.9176 0.4296 0.8505; 0.9078 0.6305 0.1236; 0.8350 0.5976 0.3900; 0.9044 0.6282 0.6252; 0.8460 0.6735 0.8590; 0.8499 0.8751 0.1439; 0.8989 0.8589 0.3867; 0.8578 0.8797 0.6409; 0.9463 0.9211 0.8814"}}, "notes_on_the_results": {"doubts": ["In every method the tetragonal cell has distorted with the cell's own period, and only 50 to 68% of the Hf and Zr that could have eight bonds keep them. That can halve its permittivity.", "The tetragonal phase's ions don't respond linearly to fields of ±1 MV/cm in r²SCAN+rVV10, so its linear values may hold only for much smaller ones."]}, "run_times": ["one phase's search with PET-MAD, and its r²SCAN+rVV10 relaxations in our DFT code, 3 runs (96 atoms): 433 to 558 s each on 4 vCPUs (AMD EPYC).", "one phase's search with PET-MAD, and its r²SCAN+rVV10 relaxations in our DFT code, 3 runs (96 atoms): 552 to 1,176 s each on 8 vCPUs (AMD EPYC).", "r²SCAN+rVV10 relaxations and responses to fields and strains, for 2 phases, in our DFT code (96 atoms): 2,087 s on 16 vCPUs (AMD EPYC).", "the phases relaxed again in r²SCAN, in our DFT code, with steps from PET-MAD (96 atoms): 116 s on 8 vCPUs (AMD EPYC).", "r²SCAN relaxations and responses to fields and strains, for 2 phases, in our DFT code (96 atoms): 1,199 s on 16 vCPUs (Intel Xeon).", "the phases relaxed again in PBEsol, in our DFT code, with steps from PET-MAD (96 atoms): 80 s on 8 vCPUs (AMD EPYC).", "PBEsol relaxations and responses to fields and strains, for 2 phases, in our DFT code (96 atoms): 770 s on 16 vCPUs (AMD EPYC).", "the phases relaxed again in LDA, in our DFT code, with steps from PET-MAD (96 atoms): 208 s on 8 vCPUs (AMD EPYC).", "LDA relaxations and responses to fields and strains, for 2 phases, in our DFT code (96 atoms): 1,188 s on 16 vCPUs (Intel Xeon).", "HSE06 relaxations and responses to fields and strains, for 2 phases, in our DFT code (96 atoms): 219 s on one H200."]}